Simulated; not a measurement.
{"formula": "Y4PtZn3", "space_group": "P4/mmm", "property": "electric field gradients and quadrupole couplings", "method": {"name": "r²SCAN", "program": "dft", "known_error": "These runs use's own PAW data, which differ from the ground state's."}, "notes": ["The gradients are for atoms at rest. Vzz is the tensor's principal value of largest size. A coupling is the size of eQVzz/h, for the isotope's tabulated quadrupole moment Q (Stone, IAEA, INDC(NDS)-0833, 2021). A site's number counts its element's sites in the structure's order.", "Spin–orbit coupling is left out, which can move the gradients at and beside Pt. In our tests it moved some heavy elements' by next to nothing, and Bi's in Bi₂Se₃ by over half.", "We haven't compared a gradient at Pt with measurement, so the known error doesn't cover it."], "caution": "Some of these results are doubtful; see the notes after them.", "structure": {"cell": {"a": 3.555, "c": 14.056}, "sites": [["Y", "2g", 0, 0, 0.1186], ["Y", "2g", 0, 0, 0.3733], ["Pt", "1c", 0.5, 0.5, 0], ["Zn", "1d", 0.5, 0.5, 0.5], ["Zn", "2h", 0.5, 0.5, 0.25]], "relaxed_in": "r²SCAN", "starting_structure": "a calculated one from the Alexandria database"}, "values": {"sites": {"Y1": {"Vzz_1e21_V_per_m2": 0.66, "asymmetry": 0.0}, "Y2": {"Vzz_1e21_V_per_m2": 0.56, "asymmetry": 0.0}, "Pt": {"Vzz_1e21_V_per_m2": -6.63, "asymmetry": 0.0, "Vzz_axis": "along c"}, "Zn1": {"Vzz_1e21_V_per_m2": null}, "Zn2": {"Vzz_1e21_V_per_m2": 0.97, "asymmetry": 0.0, "isotope": "67Zn", "quadrupole_coupling_size_MHz": 2.87, "highest_NQR_line_MHz": 0.862}}}, "ground_state": {"method": "r²SCAN", "program": "dft", "energy_above_hull_meV_per_atom": 18, "magnetic_order": "none"}, "notes_on_the_results": {"notes": ["In 10²¹ V/m², Vzz comes out as +0.04 (asymmetry 0.00) at Zn1. That isn't given as a value, since it changes much with the k-points.", "By Löwdin's projections in the DFT code, Pt's d orbitals hold 9.05 electrons, and dxy + dx²−y² − (dxz + dyz)/2 − dz² is +0.01, with z along the axis of Vzz. These counts move charge from anions to cations, so they compare only between sites with like neighbours, and to about 0.03 electron. A positive imbalance makes Vzz more positive, but uneven p orbitals, which aren't counted, often outweigh it.", "The gradient at Pt is what is left of large parts that cancel.", "At Y1, Y2 and Zn2, a coarser mesh of k-points may change the gradient by up to a quarter, or by 0.04 × 10²¹ V/m² where it is small."]}, "run_times": {"this_property": ["r²SCAN single point with electric field gradients (8 atoms, 2,312 k-points): 88 s on 4 vCPUs (Intel Xeon).", "r²SCAN single point with electric field gradients on a coarser k-mesh as a check (8 atoms, 1,014 k-points): 35 s on 4 vCPUs (Intel Xeon).", "r²SCAN single point (8 atoms, 484 k-points): 23 s on 4 vCPUs (AMD EPYC).", "Together these used 9.7 vCPU-minutes."]}}